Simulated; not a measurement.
{"formula": "Pb5SnS6", "space_group": "C2/m", "property": "refractive index and optical absorption", "method": {"name": "r²SCAN+rVV10 by independent particles, moved to HSE06's gap, without excitons, local fields, phonons or spin–orbit coupling", "program": "dft", "known_error": "In our test on PbTe, whose gap spin–orbit coupling nearly closes, this method falsely made it a solar cell of 28% efficiency."}, "notes": ["If p, d or f levels of Pb form a band edge, spin–orbit coupling mixes them, which can brighten a weak or forbidden transition, though not one that parity forbids.", "The onsets share the error of HSE06's gap. In our tests on 56 compounds of Tl, Pb or Bi, HSE06 without spin–orbit coupling missed the measured gap by 0.5 eV on average, and was usually too wide.", "Coordinates of k are in the reciprocal axes of the conventional cell.", "The remaining notes are on the crystal's structure and ground state.", "Without spin–orbit coupling, the gap in r²SCAN+rVV10 of a compound of Pb, Bi or Po can be far wider than the real one, as it is in PbTe and Bi₂Te₃.", "With spin–orbit coupling a gap in r²SCAN+rVV10 is usually too narrow, so it needn't be nearer the real one than the gap without."], "caution": "Some of these results are doubtful; see the notes after them.", "values": {"refractive_index_at_long_wavelengths": 3.96, "electronic_permittivity": 15.7, "refractive_index_at_589_nm": 4.6, "refractive_index_at_589_nm_by_polarisation": {"along b": 4.57, "at 15° from a": 4.6, "at 35° from c": 4.63}, "birefringence_at_long_wavelengths": 0.006, "birefringence_at_589_nm": 0.067, "abbe_number": null, "onset_of_direct_absorption_at_1_per_μm_eV": 0.62, "onset_above_band_gap_eV": 0.1, "onset_of_direct_absorption_at_10_per_μm_eV": 1.73, "direct_absorption_at_589_nm_per_μm": 21, "efficiency_of_an_ideal_solar_cell_0.5_μm_thick_by_direct_absorption_percent": 14.3}, "structure": {"cell": {"a": 7.249, "b": 12.552, "c": 7.246, "beta": 109.48}, "sites": [["Pb", "2a", 0, 0, 0], ["Pb", "4g", 0, 0.3328, 0], ["Pb", "4h", 0, 0.1667, 0.5], ["Sn", "2d", 0, 0.5, 0.5], ["S", "4i", 0.2548, 0, 0.7487], ["S", "8j", 0.2461, 0.3359, 0.7463]], "relaxed_in": "r²SCAN+rVV10", "starting_structure": "a calculated one from the Alexandria database"}, "ground_state": {"method": "r²SCAN+rVV10", "program": "dft", "energy_above_hull_meV_per_atom": 19, "magnetic_order": "none"}, "notes_on_the_results": {"notes": ["Spin–orbit coupling takes much of HSE06's gap, so this spectrum, which lacks it, may be far from the real one.", "Every transition is moved up by 0.22 eV, which makes the least direct gap 0.52 eV, as in HSE06. That is also its band gap.", "The transition across r²SCAN+rVV10's least direct gap, at the zone-boundary point k = (0, 1, 0), is weak: its Kane energy 2|p|²/m is 0.89 eV, as a mean over polarisations. The first transition at that point whose mean Kane energy is 1 eV or more lies 1.36 eV higher.", "The polarisations' onsets lie close together: their spread, from where one reaches 1 per μm to where all do, is 0.03 eV.", "Up to 8 eV, the mean ε₂, smoothed by 0.1 eV, has a peak of 28 at 3.6 eV.", "Light of 589 nm lies above the direct gap, so the index there is the real part of a complex one, which we haven't tested and which can change fast with the wavelength. The mean index rises by 0.1549 from 656 to 486 nm, for an Abbe number of 23.2, which doesn't count, since the crystal absorbs at or near those wavelengths.", "Sunlight (AM1.5G) offers 66.3 mA/cm² above the band gap of 0.52 eV, of which a film 500 nm thick on a mirror, with no reflection at its front, absorbs 60.6. With only the radiative loss of a perfect absorber with that gap, a film's efficiency would be 14.3%.", "Spin–orbit coupling, which is left out, narrows the least direct gap by 0.41 eV, and may move the onsets by as much. A solar cell's efficiency could be far from this one.", "Spin–orbit coupling may invert these bands, which would make this spectrum's edge false."]}, "run_times": {"this_property": ["HSE06 single point with band energies, 2 runs (12 atoms, 60 k-points): 40 s (bands at 2 k-points) and 51 s (bands at 5 k-points) on 16 vCPUs (Intel Xeon).", "r²SCAN+rVV10 single point with independent-particle optics (12 atoms, 5×5×5 k-mesh, 117 bands, k·p interpolation between the k-points): 35 s on 16 vCPUs (Intel Xeon).", "r²SCAN+rVV10 single point with independent-particle optics (12 atoms, 5×5×5 k-mesh, 1 k-point for the optics, 16 empty bands): 15 s on 16 vCPUs (Intel Xeon).", "Together these used 38 vCPU-minutes."]}}